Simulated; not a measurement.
{"formula": "Na3InPu3Se8", "space_group": "R-3m", "property": "relaxed structure and formation energy", "method": {"name": "r²SCAN+rVV10", "program": "dft", "known_error": "On compounds of Pa to Cm in our tests, with or without rVV10, it missed over 50 measured formation enthalpies by 0.07 to 0.08 eV per atom and 147 volumes by 2.2% on average."}, "notes": ["A learned potential took the relaxation's first steps, and DFT finished it. No distortion of lower symmetry was looked for, except any that an order of spins or orbitals brings, so the crystal may be unstable against one.", "The values with spin–orbit coupling rest on a further run, with no atom moved and the spins started along c. All the others leave it out. With Pa to Cm we haven't tested the coupling's effect on the formation energy against measurement, and it can differ much between functionals and between programs.", "The hull is built from a list of measured and predicted phases of these elements, in the same method. Most of those were relaxed by a learned potential and then loosely by DFT, which in a few left the potential's cell as it was.", "In our tests the cohesive energies of Th to Cm missed by up to 1 eV per atom.", "The density takes Pu's mass number as 244.", "The states at the Fermi level are averaged over about 0.1 eV.", "A label such as Se1 counts that element's sites, in the structure's order.", "The formation energy is relative to bcc Na, fcc In, distorted δ-Pu (not its usual form, antiferromagnetic in r²SCAN+rVV10, unlike the real metal) and trigonal Se.", "Our list of phases has no other structure of this formula, so none was compared.", "A partly filled 5f shell has several states in r²SCAN, and a calculation can end in one that is up to 0.1 eV per atom above the lowest, with another gap and another ranking of the magnetic orders.", "The moments on plutonium are the spins alone, without the orbital moment, which opposes the spin and is usually as large or larger. The real moments on plutonium, and their order, may be quite different, or they may vanish. With five 5f electrons plutonium's real moment is about 1 μB at most, and with six it is zero, so a larger spin here doesn't mean a larger real moment.", "Plutonium has no stable isotope, so this crystal is radioactive.", "r²SCAN+rVV10 can give a metal moments that are too large, or that the real one lacks, and can choose the wrong order."], "caution": "Some of these results are doubtful; see the notes after them.", "structure": {"cell": {"a": 8.28, "c": 20.521}, "sites": [["Na", "9d", 0.5, 0, 0.5], ["In", "3a", 0, 0, 0], ["Pu", "9e", 0.5, 0, 0], ["Se", "6c", 0, 0, 0.2541], ["Se", "18h", 0.1619, 0.8381, 0.0759]], "relaxed_in": "r²SCAN+rVV10", "before_relaxation": {"source": "a calculated one from the Alexandria database", "space_group": "R-3m", "cell": {"a": 8.31, "c": 20.951}, "sites": [["Na", "9d", 0.5, 0, 0.5], ["In", "3a", 0, 0, 0], ["Pu", "9e", 0.5, 0, 0], ["Se", "6c", 0, 0, 0.2571], ["Se", "18h", 0.1641, 0.8359, 0.0748]]}}, "values": {"formation_energy_eV_per_atom": -1.504, "energy_above_hull_meV_per_atom": 38, "cohesive_energy_eV_per_atom": 4.09, "band_gap_eV": 0.0, "states_at_fermi_level_per_eV_per_atom": 0.57, "unenhanced_sommerfeld_coefficient_mJ_per_K2_per_mol_of_atoms": 1.35, "density_g_per_cm3": 6.33, "volume_Å3_per_atom": 27.08, "magnetic_order": "ferromagnetic", "kind_of_order_is_decided_in_this_method": false, "net_moment_μB_per_formula_unit": 14.0, "formation_energy_with_spin_orbit_eV_per_atom": -1.5, "band_gap_with_spin_orbit_eV": 0.0, "states_at_fermi_level_with_spin_orbit_per_eV_per_atom": 0.76, "dimensions_of_bonding": 3, "is_polar": false, "nearest_neighbours_Å": {"In–Se": 2.8, "Pu–Se": 2.88, "Na–Se": 2.99}, "neighbours": {"Na": "6 Se (2 at 2.99 and 4 at 3.00 Å) [NaSe₆ octahedron, angles 84 to 96°]", "In": "6 Se at 2.80 Å [InSe₆ octahedron]", "Pu": "6 Se (4 at 2.88 and 2 at 2.89 Å) [PuSe₆ octahedron, angles 85 to 95°]", "Se1": "3 Pu at 2.89 Å and 3 Na at 2.99 Å", "Se2": "1 In at 2.80 Å, 2 Pu at 2.88 Å and 2 Na at 3.00 Å"}, "lowest_mixture_of_other_formulas": [{"formula": "NaPuSe2", "space_group": "R-3m", "share_of_atoms": 0.533, "formation_energy_eV_per_atom": -1.763, "structure_is_by_analogy": true}, {"formula": "NaInSe2", "space_group": "R-3m", "share_of_atoms": 0.267, "formation_energy_eV_per_atom": -1.013, "structure_is_from": "the Materials Project"}, {"formula": "PuSe2", "space_group": "P2_1/c", "share_of_atoms": 0.2, "formation_energy_eV_per_atom": -1.658, "structure_is_by_analogy": true}], "energy_above_that_mixture_meV_per_atom": 38}, "notes_on_the_results": {"notes": ["Through its 6 Se, Na shares edges with 4 Na, 2 In and 4 Pu, and corners with 6 Pu. Through its 6 Se, In shares edges with 6 Na and 6 Pu. Through its 6 Se, Pu shares edges with 4 Na, 2 In and 4 Pu, and corners with 6 Na.", "The magnetic order is undecided, since the lowest states are too close to rank with confidence.", "Any gap is under 0.05 eV. Its Fermi level lies less than 0.1 eV below a gap of about 0.4 eV, with 1 hole between them for every 15 atoms. r²SCAN puts the filled 5f levels of plutonium too high and the empty ones too low, which can close a gap, and then makes its magnetic order unreliable.", "Spin–orbit coupling's change in the states at the Fermi level is so large that it may come from a sharp peak in the density of states, and is then unreliable."]}, "run_times": {"relaxation_and_ground_state": ["The learned potential PET-OMat, first guess at the structure, which DFT may not use (15 atoms): 11 s on 4 vCPUs (AMD EPYC).", "r²SCAN+rVV10 single point (15 atoms, 3×3×3 k-mesh, spin-polarised): 2.1 min on 4 vCPUs (Intel Xeon).", "r²SCAN+rVV10 single point, 12 runs (spin-polarised): from 42 s (15 atoms, 98 k-points, light settings) to 30 min (60 atoms, 64 k-points, light settings) on 16 vCPUs (Intel Xeon), summing to 52 min.", "r²SCAN+rVV10 relaxation (15 atoms, 98 k-points, spin-polarised, 6 steps): 5.5 min on 16 vCPUs (Intel Xeon).", "r²SCAN+rVV10 single point with band energies, 2 runs (15 atoms, 6×6×6 k-mesh, spin-polarised): 1.9 min (bands at 65 k-points) and 3.7 min (bands at 8 k-points) on 16 vCPUs (Intel Xeon).", "r²SCAN+rVV10 single point with density of states (15 atoms, 4×4×4 k-mesh, 8×8×8 k-mesh for the density of states, spin-polarised): 91 s on 16 vCPUs (Intel Xeon).", "r²SCAN+rVV10+SOC single point with density of states (15 atoms, 4×4×4 k-mesh, 8×8×8 k-mesh for the density of states): 9.3 min on 16 vCPUs (Intel Xeon).", "Together these used 20 vCPU-hours."]}}